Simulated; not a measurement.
{"material": "amorphous Si₆₄Zr₁₇Ca₁₀Al₉ oxynitride with 28% N", "nominal_atomic_percent": {"Al": 3.43, "Ca": 3.81, "N": 17.34, "O": 44.59, "Si": 24.36, "Zr": 6.47}, "how_its_cells_were_made": "The learned potential PET-MAD-S 1.6 cooled 6 melts of about 101 atoms (starting temperature 3400 to 4300 K) at 74 to 95 K/ps, with its pressure corrected to DFT's, to 45% of their starting temperature, and then to 300 K in a few ps. VASP, in r²SCAN+rVV10 without spin, then relaxed each glass's atoms and volume at 0 K. Springs kept the hot anions from pairing. So fast a quench leaves more disorder than a real glass has, and the composition may really crystallise or unmix.", "cells": 6, "density": {"method": "The volume that VASP's r²SCAN+rVV10 gave after the learned potential's quench.", "known_error": "It was 4% from the measured density (root mean square) in 45 oxide glasses and dense films.", "g_per_cm3": 3.12}, "thermal_conductivity": {"method": "Calculated by the harmonic theory of Allen and Feldman, in r²SCAN+rVV10 without spin, by our plane-wave PAW DFT code. That relaxed each cell's atoms again at its volume, to 0.003 eV/Å, and found its force constants by perturbation theory, at 500 eV and Γ. They were interpolated to 4×4×4 wavevectors, with the long-ranged forces of the Born charges. A mode's diffusivity sums its couplings to the others by the heat flux, and we gave that sum's delta function a Gaussian's standard deviation of 1.4 to 1.5 meV, which is four spacings of the lower half of the modes. The modes have Bose–Einstein statistics, and the structure is frozen at every temperature. Anharmonicity, the long free paths of sound waves, any electrons' heat and a film's interfaces are left out.", "known_error": "It usually reads low, and it failed its check on films. For about 55 bulk oxide glasses at room temperature, it gave a median 0.8 of the measured value, and 0.65 to 1.1 for eight in ten. About a quarter of those were measured as diffusivities, which we multiplied by our own heat capacities. For 19 oxide and nitride films the median was 0.8 too, but that range was 0.5 to 1.6, and it predicted the changes between one laboratory's films no better than assuming none. In–Zn and In–Ga–Zn oxides read 0.45 to 0.75, and no oxide of Hf or Zr could be checked. Other temperatures are nearly unchecked, and the cold values can be much lower still, as Si₃N₄'s was at 100 K.", "numerical_tests": "In tests on three to fourteen oxide cells each, other k-points, a higher cutoff or HSE06 moved the value at 300 K by under 2%. Twice the atoms moved Al₂O₃'s by 2%, and SiO₂'s by −1 ± 8%. VASP's force constants, with our own sum, agreed within 3% in two cells.", "cautions": ["Some of these results are doubtful; see the notes after them."], "at_300_k_w_per_m_k": 0.865, "its_standard_error_over_the_cells": 0.02, "by_cell_at_300_k_w_per_m_k": {"1": 0.898, "2": 0.842, "3": 0.94, "4": 0.82, "5": 0.81, "6": 0.881}, "thermal_diffusivity_at_300_k_mm2_per_s": 0.437, "by_temperature_w_per_m_k": {"100 K": 0.416, "150 K": 0.588, "200 K": 0.709, "250 K": 0.798, "300 K": 0.865, "400 K": 0.956, "500 K": 1.01, "600 K": 1.05}, "notes_on_the_results": {"cautions": ["In cell 6, some interpolated modes away from Γ are imaginary, and are left out."]}}, "minimum_thermal_conductivity": {"method": "Cahill and Pohl's formula, for comparison, with the speeds of sound from Voigt's averages of VASP's r²SCAN+rVV10 elastic constants. For those a learned potential proposed how the ions follow a strain.", "known_error": "For about 75 oxides and nitrides, the value at 300 K was a median 1.0 times the measured one, and 0.7 to 1.6 for eight in ten. Such cells' Young's moduli average about a fifth under the measured ones, so the speeds are probably a tenth low.", "longitudinal_and_transverse_speeds_km_per_s": [6.5, 3.62], "at_300_k_w_per_m_k": 1.1, "at_high_temperature_w_per_m_k": 1.4}, "thermodynamics": {"method": "Our harmonic sums over the same r²SCAN+rVV10 modes of our DFT code, at constant volume.", "known_error": "They weren't checked against measurements. They leave out anharmonicity, expansion, the glass transition and the configurational entropy.", "heat_capacity_j_per_g_k": {"100 K": 0.221, "150 K": 0.354, "200 K": 0.466, "250 K": 0.559, "300 K": 0.634, "400 K": 0.745, "500 K": 0.818, "600 K": 0.865}, "vibrational_entropy_at_300_k_j_per_k_and_mole_of_atoms": 14.6, "zero_point_energy_mev_per_atom": 95.0}, "vibrations": {"method": "Our sums over the same harmonic r²SCAN+rVV10 modes and Allen–Feldman diffusivities of our DFT code, with the cells pooled. A participation ratio is 1 where all atoms share a mode's energy equally.", "known_error": "They weren't checked against measurements. In four cells of various glasses, VASP's wavenumbers agreed within about 5 cm⁻¹ (root mean square). So small a cell describes the lowest band poorly, and overstates a localised mode's participation ratio.", "columns": ["per cent of the modes", "their mean diffusivity in mm²/s", "per cent of the conductivity at 300 K", "their mean participation ratio at Γ", "per cent of the infrared intensity at Γ, by the Born charges of every cell"], "by_wavenumber_per_cm": {"0 to 100": [4.9, 0.895, 15.7, 0.26, 0.5], "100 to 200": [12.9, 0.615, 27.7, 0.35, 2.2], "200 to 300": [14.1, 0.471, 21.5, 0.43, 4.0], "300 to 400": [12.9, 0.376, 14.0, 0.43, 5.1], "400 to 500": [11.7, 0.32, 9.4, 0.42, 9.0], "500 to 600": [8.3, 0.249, 4.4, 0.32, 8.6], "600 to 700": [6.2, 0.221, 2.3, 0.27, 7.1], "700 to 800": [6.4, 0.186, 1.7, 0.22, 10.5], "800 to 900": [6.2, 0.159, 1.1, 0.16, 15.7], "900 to 1000": [7.1, 0.197, 1.1, 0.17, 18.3], "1000 to 1100": [5.8, 0.253, 0.9, 0.16, 12.2], "1100 to 1200": [2.8, 0.201, 0.3, 0.08, 5.2], "1200 to 1300": [0.5, 0.067, 0.0, 0.03, 1.4], "1300 to 1400": [0.1, 0.031, 0.0, 0.02, 0.4]}}, "dielectric_response": {"method": "Perturbation theory in r²SCAN+rVV10 by our DFT code, on a shifted 2×2×2 mesh, with the ions' part from the harmonic modes at Γ. One soft mode can dominate that part in a cell, so these are medians over every cell.", "known_error": "These weren't themselves checked against measurements. In 356 oxide cells both constants were a median 2% above those of a method in VASP, whose static constant erred by about 25% against measured oxides. That one was 1.6 to 1.8 times too high for five of nine films with much La or Zr, and only 0.4 to 0.6 of the four highest measured constants, those of Nb₂O₅, SrTa₂O₆, LaLuO₃ and a bismuth borate.", "electronic_dielectric_constant": 3.17, "static_dielectric_constant": 9.41, "mean_born_charges_e": {"Al": 2.79, "Ca": 2.45, "N": -2.3, "O": -1.94, "Si": 3.26, "Zr": 4.44}}, "run_times": ["r²SCAN+rVV10 relaxation, perturbation theory with a field and Allen–Feldman sums in our DFT code, 6 runs (97 to 103 atoms): 357 to 466 s each on 16 vCPUs (AMD EPYC)."]}